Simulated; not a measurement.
{"formula": "MgPt7Ge2", "space_group": "I4/mmm", "property": "surface energy and work function", "of": {"face": "(1 1 6)", "termination": "2 Pt, with Ge at 0.12 Å beneath it as cut"}, "method": {"name": "r²SCAN on a slab", "program": "dft", "known_error": "In our r²SCAN tests, work functions were 0.2 eV too low on average and up to 0.7 (37 faces of 16 crystals), and five elements' mean surface energies within 21% of measurement; compounds' are untested."}, "notes": ["The surface stress is rough: in our test on one face of a metal, it went from 0.8 to 1.9 N/m with the mesh and the thickness.", "The slab is bare and stoichiometric. A learned potential (PET-OMat) chose its cut and starting positions, from which r²SCAN relaxed it. A reconstruction may have been missed, and no other thickness was tried.", "The values leave out spin–orbit coupling."], "structure": {"cell": {"a": 4.008, "c": 19.96}, "sites": [["Mg", "2a", 0, 0, 0], ["Pt", "2b", 0, 0, 0.5], ["Pt", "4d", 0, 0.5, 0.25], ["Pt", "8g", 0, 0.5, 0.0986], ["Ge", "4e", 0, 0, 0.3271]], "relaxed_in": "r²SCAN", "starting_structure": "a calculated one from the Alexandria database", "slab": {"atoms": 50, "thickness_A": 10.8, "surface_cell": {"a": 5.67, "b": 13.11, "gamma": 90.0}}}, "values": {"surface_energy_J_per_m2": 1.43, "work_function_eV": 5.13, "tensile_surface_stress_averaged_over_directions_N_per_m": 2.7, "outer_atoms_move_out_from_slab_middle_A": {"Pt": -0.16}}, "ground_state": {"method": "r²SCAN", "program": "dft", "energy_above_hull_meV_per_atom": 0, "magnetic_order": "none"}, "notes_on_the_results": {"notes": ["The cut breaks 18.8 Pt–Pt (2.81 to 3.02 Å), 10.8 Pt–Ge (2.49 to 2.53 Å) and 8.1 Mg–Pt (2.81 to 2.83 Å) bonds per nm², for the two new faces together."]}, "run_times": {"this_property": ["The learned potential PET-OMat, first guess at the structure, which DFT may not use (10 atoms): 14 s on 4 vCPUs (AMD EPYC).", "The learned potential PET-OMat, screening and relaxations of candidate slabs, 3 runs (at most 112 atoms): from 70 s (1 face) to 4.5 min (13 faces) on 16 vCPUs (AMD EPYC), summing to 6.9 min.", "r²SCAN relaxation in a fixed cell (50 atoms, 21 k-points, cell with vacuum, 5 steps): 6 s on one H100 GPU.", "r²SCAN relaxation in a fixed cell (40 atoms, 49 k-points, cell with vacuum, 5 steps): 2.2 min on 4 vCPUs (Intel Xeon 6975P-C).", "r²SCAN single point, 3 runs: from 2.6 min (50 atoms, 50 k-points, cell with vacuum) to 7.2 min (20 atoms, 700 k-points) on 4 vCPUs (Intel Xeon), summing to 13 min.", "r²SCAN single point (10 atoms, 1,550 k-points): 94 s on 16 vCPUs (AMD EPYC).", "r²SCAN relaxation in a fixed cell, 3 runs (cell with vacuum): from 51 s (30 atoms, 36 k-points, 5 steps) to 2.0 min (60 atoms, 20 k-points, 5 steps) on 16 vCPUs (AMD EPYC), summing to 4.3 min.", "r²SCAN single point, 6 runs: from 26 s (10 atoms, 1,428 k-points) to 4.6 min (60 atoms, 42 k-points, cell with vacuum) on 16 vCPUs, summing to 8.4 min.", "Together these used 6.7 vCPU-hours and 6 s of an H100.", "These runs were for 5 cuts of its faces together."]}}